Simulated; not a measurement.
{"formula": "Ge3N4", "space_group": "Fd-3m", "property": "point defect", "of": {"defect": "Nd on Ge's site", "site": ["Ge", "8a", 0.125, 0.125, 0.125]}, "method": {"name": "r²SCAN supercell at one k-point, searched from several starting structures in PBEsol, corrected for its size, and set against HSE06's band edges, with the 4f electrons of Nd held in the core, as many as Nd³⁺ has", "program": "VASP 6.6.1, with our DFT code for the band edges and the permittivity, and pydefect 0.10.1 for the correction", "known_error": "This sort of defect wasn't checked systematically, but donors' levels deeper than 0.1 eV were 0.4 eV from measured ones on average, and anion vacancies' 0.6 eV; any level at which the 4f shell of Nd gains or loses an electron is missing, and so is any charge that needs one; formation energies were 0.5 eV off for Schottky and Frenkel pairs, nearly all in halides, and a like calculation of neutral oxygen vacancies was 0.8 eV off."}, "notes": ["The 4f electrons of Nd are held in the core, so any band edge, level or trapping that they would bring is left out.", "The remaining notes are on the crystal's structure and ground state.", "The gap in r²SCAN is typically 20 to 30% too narrow, by our tests."], "caution": "Some of these results are doubtful; see the notes after them.", "values": {"host_band_gap_eV": 3.44, "stable_charges": [3, -1], "transition_levels": [{"charges": "+3/-1", "above_valence_band_eV": 0.71, "below_conduction_band_eV": 2.73}], "formation_energy_with_fermi_level_at_valence_band_top_eV": {"+3": 3.47, "+2": 4.76, "-1": 6.3}, "formation_energy_with_fermi_level_in_mid_gap_eV": 4.58, "growth_for_these_energies": {"chemical_potentials_from_elements_at_0_K_eV": {"Nd": -4.07, "Ge": 0.0}, "in_equilibrium_with": ["elemental Ge", "solid Nd₃Ge₆N₁₁ (structure by analogy)"]}}, "structure": {"origin_choice": 2, "cell": {"a": 8.215}, "sites": [["Ge", "8a", 0.125, 0.125, 0.125], ["Ge", "16d", 0.5, 0.5, 0.5], ["N", "32e", 0.2581, 0.2581, 0.2581]], "relaxed_in": "r²SCAN", "starting_structure": "a calculated one from the Materials Project"}, "ground_state": {"method": "r²SCAN", "program": "our DFT code", "energy_above_hull_meV_per_atom": 108, "magnetic_order": "none"}, "notes_on_the_results": {"notes": ["Charges from +3 to −1 were calculated, in a supercell of 84 atoms whose images lie 10.1 Å apart. There, at one mean-value k-point, away from Γ, VASP relaxed 15 defect structures with PBEsol, and then, with r²SCAN, the best at each charge that the defect held. A relaxation stops, often at its first step in the second functional, once it is predicted to gain under 4 meV more in the first or 8 meV in the second, and that gain is counted. One that runs out of steps may have up to 50 meV left. The size correction (after Kumagai and Oba) uses a static permittivity of 14.8. Of two sites it is on the one that is lowest at a charge of −1, by 1.96 eV in PBEsol. Its other charges were started only there, and on another site its levels may differ.", "Aligned by the mean electrostatic potential, HSE06's valence-band top lies 0.55 eV below r²SCAN's, and its conduction-band bottom 0.21 eV above r²SCAN's, whose gap is 2.68 eV with the supercell's settings. Unless it is said below, a deep level stays put while those edges move, so its depth changes by that edge's shift.", "The level (+3/−1) takes more than one electron at once (negative U), and there the charge +2 lies 0.58 eV higher, +1 lies 1.30 eV higher and 0 lies 0.11 eV higher with its hole self-trapped (and its self-interaction taken out).", "At a charge of −1, it has 4 N at 2.19 Å, where Ge had 4 N at 1.89 Å. At a charge of +3, it has 4 N at 2.24 to 2.66 Å, where Ge had 4 N at 1.89 Å, and lies 0.5 Å off the site, and one N atom has moved 1.7 Å away from the defect's site.", "By these energies the crystal can't form from N₂ at 1000 K and 1 bar (−1.03 eV for N), so the growth that needs the least of that gas is taken, whether or not it is the best.", "The following capture's numbers are only for information, and aren't settled, since one of its two states is never stable. At a charge of 0 the defect can capture an electron from the conduction-band bottom, which frees 2.85 eV. The atoms then move, by 2.0 amu^½ Å in mass-weighted distance, and give 0.45 eV to phonons, so the emission peaks at 2.40 eV. Of that relaxation, 0.17 eV is the correction for the cell's size, mostly for the ions' polarisation beyond it. The motion and its forces are only those within the cell. By the forces that set off that motion, the phonons' mean energy is 66 meV, and so the Huang–Rhys factor is 6.8. That makes the band 0.40 eV wide at half its height in the cold, and 0.44 eV at 300 K. The two states' parabolas cross 3.2 eV up, which is the classical barrier to capture without light. Any error in HSE06's gap passes into these energies. This capture is at the level (0/−1), 0.59 eV above the valence-band top and 2.85 eV below the conduction-band bottom. That isn't among the levels above, since the state at a charge of 0 misses being stable by 0.11 eV where it comes nearest. In that state the hole traps itself. 32% of its orbital is on one N, with 14% on one Nd and 9% on another N nearby. The first N's 3 bonds to Ge, of 1.88 Å, lengthen by 0.01 Å, and its bond to Nd, of 2.18 Å, shortens by 0.01 Å.", "Where this defect's charge is +3, +2 or +1, an atom has left its site, or a carrier lies some way off, so the defect has no clear centre. The size correction's point charge is then put at whichever of several places, among the defect's parts, makes the correction largest. One point charge describes so extended a defect only roughly, so those energies and their levels are less sure.", "With the Fermi level at the valence-band top, the formation energy is 6.18 eV at a charge of +1 and 5.70 eV at 0. By these runs those charges are never stable.", "The size correction reaches 1.6 eV, so the energy at a charge of +3 is less sure. This Nd has no valence electron left to give once the defect's charge is −1, so at +3 the further holes are on the host's atoms, some of which may have formed a new bond. Only the nearest neighbours are listed, so longer bonds may be left out. HSE06 often makes so wide a gap too narrow, by a few tenths of an eV or, in the widest, by over 2 eV, so levels may lie further from one edge or both than is given, and one just inside the true gap may be missed. The edges' error also passes into the formation energies of charged states, and of those with a shallow or localised carrier.", "The remaining notes are on the crystal's structure and ground state.", "The crystal lies 108 meV per atom above another structure of this formula, one from the Materials Project in space group P31c."]}, "run_times": {"this_property": ["Our DFT code, r²SCAN single point (14 atoms, 4×4×4 k-mesh): 5 s on 4 vCPUs (AMD EPYC).", "Our DFT code, HSE06 single point with band energies (14 atoms, 4×4×4 k-mesh, bands at 1 k-point): 16 s on 16 vCPUs (AMD EPYC).", "Our DFT code, r²SCAN single point with band energies (14 atoms, 5×5×5 k-mesh, bands at 4 k-points): 6 s on 4 vCPUs (AMD EPYC).", "Our DFT code, r²SCAN DFPT Γ-point phonons, permittivity and Born charges with their ground state (14 atoms, 5×5×5 k-mesh, further k-points of its own for the field's response): 42 s on 4 vCPUs (AMD EPYC 9R45).", "pydefect, finite-size charge corrections, 20 runs: 1 to 3 s each on 4 vCPUs, summing to 41 s.", "Its runs, timed or not, include those on the perfect crystal, and any on an element, but not those behind its hull of competing phases."]}}